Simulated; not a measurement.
{"formula": "Li2V18O39", "space_group": "C2/m", "property": "relaxed structure and formation energy", "method": {"name": "r²SCAN+U (U = 1 eV on V)", "program": "dft", "known_error": "On oxides and halides with a U in our tests, it missed measured formation enthalpies by 0.03 eV per atom and volumes by 1% on average. Its competing phases and elements may have used any of our builds. Put on one zero, their energies agreed within 0.13 meV per atom in nine of ten, but about one magnetic run in fifty ended in another state."}, "notes": ["A learned potential took the relaxation's first steps, and DFT finished it. No distortion of lower symmetry was looked for, except any that an order of spins or orbitals brings, so the crystal may be unstable against one.", "The hull is built from a list of measured and predicted phases of these elements, in the same method. Most of those were relaxed by a learned potential and then loosely by DFT, which in a few left the potential's cell as it was.", "The energies of the metals with a U, and of O₂, F₂ and Cl₂, each have a shift that is fitted to measured formation enthalpies.", "The states at the Fermi level are averaged over about 0.1 eV.", "A label such as V1 counts that element's sites, in the structure's order.", "The formation energy is relative to bcc Li, V's fitted energy and O₂'s fitted energy.", "Our list of phases has no other structure of this formula, so none was compared.", "r²SCAN+U can choose the wrong magnetic order, or give one to a crystal that really has none.", "A U can give moments to a compound with one d electron that really has none, as it does the metal SrVO₃, and VO₂, whose ions really pair."], "caution": "Some of these results are doubtful; see the notes after them.", "structure": {"cell": {"a": 21.952, "b": 3.664, "c": 17.212, "beta": 105.28}, "sites": [["Li", "4i", 0.2417, 0, 0.341], ["V", "4i", 0.0503, 0, 0.0984], ["V", "4i", 0.0885, 0, 0.8249], ["V", "4i", 0.1409, 0, 0.6558], ["V", "4i", 0.1892, 0, 0.0212], ["V", "4i", 0.2427, 0, 0.8476], ["V", "4i", 0.2986, 0, 0.5513], ["V", "4i", 0.3811, 0, 0.7614], ["V", "4i", 0.4343, 0, 0.4727], ["V", "4i", 0.4782, 0, 0.3099], ["O", "2a", 0, 0, 0], ["O", "4i", 0.026, 0, 0.8604], ["O", "4i", 0.0503, 0, 0.7015], ["O", "4i", 0.081, 0, 0.5457], ["O", "4i", 0.1089, 0, 0.2147], ["O", "4i", 0.1253, 0, 0.0536], ["O", "4i", 0.1535, 0, 0.9086], ["O", "4i", 0.1738, 0, 0.7693], ["O", "4i", 0.2091, 0, 0.6332], ["O", "4i", 0.2306, 0, 0.4501], ["O", "4i", 0.2551, 0, 0.1245], ["O", "4i", 0.2815, 0, 0.9676], ["O", "4i", 0.3006, 0, 0.8028], ["O", "4i", 0.3313, 0, 0.6661], ["O", "4i", 0.3632, 0, 0.5221], ["O", "4i", 0.3848, 0, 0.354], ["O", "4i", 0.4152, 0, 0.2048], ["O", "4i", 0.4368, 0, 0.8763], ["O", "4i", 0.4544, 0, 0.7166], ["O", "4i", 0.4944, 0, 0.5724]], "relaxed_in": "r²SCAN+U (U = 1 eV on V)", "before_relaxation": {"source": "a measured one from the Crystallography Open Database", "space_group": "C2/m", "cell": {"a": 21.848, "b": 3.69, "c": 17.245, "beta": 105.01}, "sites": [["Li", "4i", 0.2379, 0, 0.3396], ["V", "4i", 0.0516, 0, 0.0992], ["V", "4i", 0.0889, 0, 0.8245], ["V", "4i", 0.138, 0, 0.6545], ["V", "4i", 0.1918, 0, 0.0212], ["V", "4i", 0.2408, 0, 0.8483], ["V", "4i", 0.2992, 0, 0.5482], ["V", "4i", 0.3786, 0, 0.7614], ["V", "4i", 0.44, 0, 0.4732], ["V", "4i", 0.4773, 0, 0.3065], ["O", "2a", 0, 0, 0], ["O", "4i", 0.0258, 0, 0.8606], ["O", "4i", 0.0485, 0, 0.7002], ["O", "4i", 0.0749, 0, 0.5426], ["O", "4i", 0.1106, 0, 0.2145], ["O", "4i", 0.127, 0, 0.0531], ["O", "4i", 0.1539, 0, 0.9092], ["O", "4i", 0.172, 0, 0.7669], ["O", "4i", 0.2056, 0, 0.6304], ["O", "4i", 0.2298, 0, 0.4499], ["O", "4i", 0.2577, 0, 0.1254], ["O", "4i", 0.2818, 0, 0.9691], ["O", "4i", 0.2996, 0, 0.803], ["O", "4i", 0.3296, 0, 0.6653], ["O", "4i", 0.3637, 0, 0.518], ["O", "4i", 0.3861, 0, 0.3553], ["O", "4i", 0.4135, 0, 0.2034], ["O", "4i", 0.4375, 0, 0.8798], ["O", "4i", 0.4553, 0, 0.7194], ["O", "4i", 0.4915, 0, 0.5766]]}}, "values": {"formation_energy_eV_per_atom": -2.415, "energy_above_hull_meV_per_atom": 29, "band_gap_eV": 0.0, "states_at_fermi_level_per_eV_per_atom": 0.1, "unenhanced_sommerfeld_coefficient_mJ_per_K2_per_mol_of_atoms": 0.23, "density_g_per_cm3": 3.87, "volume_Å3_per_atom": 11.32, "magnetic_order": "ferromagnetic", "kind_of_order_is_decided_in_this_method": false, "net_moment_μB_per_formula_unit": 14.0, "dimensions_of_bonding": 3, "is_polar": false, "nearest_neighbours_Å": {"V–O": 1.62, "Li–O": 1.96}, "neighbours": {"Li": "5 O (1 at 1.96, 2 at 2.11 and 2 at 2.42 Å)", "V1, V7 and V8": "6 O at 1.72 to 2.07 Å [VO₆ octahedron, uneven bonds, angles 76 to 104°]", "V2 and V5": "6 O (5 at 1.64 to 2.07 and 1 at 2.32 to 2.46 Å) [VO₆ octahedron, uneven bonds, angles 73 to 108°]", "V3, V4 and V9": "6 O (1 at 1.64 to 1.66, 4 at 1.89 to 2.00 and 1 at 2.32 to 2.44 Å) [VO₆ octahedron, uneven bonds, angles 74 to 105°]", "V6": "5 O (1 at 1.62 and 4 at 1.91 to 1.97 Å) [VO₅ square pyramid]", "O1": "2 V at 1.76 Å (180° apart)", "O2, O6, O13, O15 and O19": "2 V (1 at 1.62 to 1.66 and 1 at 1.96 to 2.07 Å) (173 to 179° apart)", "O3, O12 and O16": "4 V (3 at 1.91 to 2.07 and 1 at 2.32 to 2.44 Å)", "O4, O11, O17, O18 and O20": "3 V at 1.87 to 2.03 Å", "O5": "3 V (2 at 1.88 and 1 at 2.07 Å)", "O7": "3 V (1 at 1.74, 1 at 1.89 and 1 at 2.46 Å, the nearest two 151° apart)", "O8": "3 V (1 at 1.74, 1 at 1.90 and 1 at 2.32 Å, the nearest two 145° apart)", "O9": "1 V at 1.64 Å and 2 Li at 2.11 Å", "O10": "3 V (2 at 1.94 and 1 at 1.97 Å) and 1 Li at 1.96 Å", "O14": "2 V at 1.72 and 1.91 Å (163° apart) and 2 Li at 2.42 Å"}, "shortest_distances_of_other_pairs_Å": {"V–V": 2.79, "Li–V": 2.9, "Li–Li": 3.66}, "lowest_mixture_of_other_formulas": [{"formula": "VO2", "space_group": "P2_1/c", "share_of_atoms": 0.407, "formation_energy_eV_per_atom": -2.465, "structure_is_from": "our own calculations"}, {"formula": "V6O13", "space_group": "C2/m", "share_of_atoms": 0.322, "formation_energy_eV_per_atom": -2.405, "structure_is_from": "the Materials Project"}, {"formula": "LiV2O5", "space_group": "Pnma", "share_of_atoms": 0.271, "formation_energy_eV_per_atom": -2.46, "structure_is_from": "the Materials Project"}], "energy_above_that_mixture_meV_per_atom": 29}, "measured": ["Measured at 293 K: a = 21.848 Å, b = 3.690 Å, c = 17.245 Å and β = 105.01° (Björk et al., Acta Crystallographica B, 2001; COD 2103776). The relaxed volume is 0.6% smaller. In the measured cell, the relaxed fractional coordinates put every atom within 0.13 Å of its measured place.", "Measured: volume 11.38 Å³/atom (293 K, diffraction)."], "notes_on_the_results": {"notes": ["Through its 5 O, Li shares edges with 2 Li and 2 V, and corners with 5 V. Through its 5 to 6 O, each V shares edges with 0 to 2 Li and 2 to 5 V, and corners with 0 to 2 Li and 3 to 5 V (V–O–V 142 to 180°).", "The relaxed crystal is itself among the listed phases, one from the Materials Project, and the Materials Project or the COD lists a sample in its space group.", "The magnetic order is undecided, since the lowest states are too close to rank with confidence.", "Occupations of the d shells' natural orbitals, out of 1 for each spin, with U = 1 eV on V: V1, majority 0.75, 0.65, 0.33, 0.27, 0.22 and minority 0.29, 0.25, 0.17, 0.13, 0.12; V2, majority 0.44, 0.36, 0.34 × 2, 0.33 and minority 0.33, 0.32, 0.27, 0.25, 0.19; V3, majority 0.86, 0.37, 0.29, 0.28, 0.27 and minority 0.33, 0.27, 0.22 × 2, 0.11; V4, majority 0.85, 0.34, 0.32, 0.31, 0.28 and minority 0.30, 0.27, 0.23, 0.22, 0.11. Other sites are left out.", "The electrons with a U may settle in several states, and this is the lowest that a search found in this cell.", "The crystal comes out as a metal with its U, which suits insulators: a U favours moments, and an order of charges or orbitals that would open a gap can be missed."]}, "run_times": {"relaxation_and_ground_state": ["The learned potential PET-OMat, first guess at the structure, which DFT may not use (59 atoms): 19 s on 4 vCPUs (AMD EPYC).", "r²SCAN+U single point, 63 runs: from 12 s (59 atoms, 10 k-points, spin-polarised, light settings) to 4.6 min (118 atoms, 30 k-points, spin-polarised, light settings) on 16 vCPUs (AMD EPYC), summing to 82 min.", "r²SCAN+U search for the lowest filling of the orbitals (59 atoms, 5 k-points, spin-polarised, light settings): 4.3 min on 16 vCPUs (AMD EPYC).", "r²SCAN+U search for the lowest filling of the orbitals (59 atoms, 5 k-points, spin-polarised, light settings): 63 s on 4 vCPUs (AMD EPYC).", "r²SCAN+U relaxation, 4 runs (spin-polarised): from 2.3 min (59 atoms, 60 k-points, 10 steps) to 12 min (59 atoms, 60 k-points, 12 steps) on 16 vCPUs (AMD EPYC), summing to 28 min.", "r²SCAN+U single point, 8 runs (spin-polarised, light settings): from 3.7 min (59 atoms, 54 k-points) to 10 min (118 atoms, 30 k-points) on 16 vCPUs (AMD EPYC), summing to 44 min.", "r²SCAN+U single point (118 atoms, 40 k-points, spin-polarised, light settings): 5.8 min on 32 vCPUs (AMD EPYC).", "r²SCAN+U relaxation (59 atoms, 60 k-points, spin-polarised, 12 steps): 39 min on 16 vCPUs (AMD EPYC).", "r²SCAN+U single point with band energies, 2 runs (59 atoms, 150 k-points, spin-polarised): 97 s (bands at 21 k-points) and 3.2 min (bands at 125 k-points) on 16 vCPUs (AMD EPYC).", "Together these used 57 vCPU-hours."]}}